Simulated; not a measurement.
{"formula": "C18H14Cl2N2Zn", "space_group": "P-1", "property": "orbital make-up of the electronic states", "method": {"name": "r²SCAN+rVV10, with Löwdin's projections of the states", "program": "our DFT code", "known_error": "In our tests on 61 crystals, our DFT code and VASP agreed within 0.05 eV on a centre and 1 point on a share nine times in ten, but another choice of orbitals often changes a share by 10 to 60% of itself, and typically moves a centre by 0.1 eV, or by 0.3 for an early metal's d and 0.7 for a metal's p."}, "notes": ["Our DFT code projects the states on free atoms' orbitals, made orthogonal by Löwdin's method, and our own script averages over energy, so counts and shares are approximate.", "A shell's centre is the mean energy of the middle 80% of its filled states, over all its element's atoms, and its marks are the means around their 10% and 90% points. Its count includes its share of the bonds, so a formally empty shell has one too.", "What a shell has below the lowest energy that is counted, as in the 2s bands of N, O and F, is left out, so its count can be short.", "In our tests against measurement (in arXiv:1505.05245 and arXiv:2007.11150), r²SCAN put the d states of Zn and Cd 1.6 to 3.2 eV too high.", "Energies are from the valence-band top, and states are counted down to −12 eV, or −17 for Zn 3d. A shell may have gaps between its marks, so its centre is a mean and needn't be a level. Weight in a distant band can pull a mark far out, and the centre too.", "The shares of the highest filled and the lowest empty state are means over any states that are degenerate with them. Those within 0.3 eV can differ, since a flatter band nearby can outweigh that state.", "The rest of the states lies in shells that aren't named, such as most elements' outer s, or in no orbital, as between the atoms. Most metals' empty p shells aren't projected on, so their neighbours' counts and shares take in part of that weight.", "The remaining notes are on the crystal's structure and ground state.", "In a crystal of molecules, the gap in r²SCAN+rVV10 was typically 35 to 45% narrower than by G₀W₀ in our tests."], "values": {"filled_shells": {"N 2p": {"electrons_per_atom": 3.7, "centre_eV": -4.53, "lower_mark_eV": -9.4, "upper_mark_eV": -1.0}, "H 1s": {"electrons_per_atom": 0.7, "centre_eV": -5.52, "lower_mark_eV": -9.7, "upper_mark_eV": -2.8}, "Zn 3d": {"electrons_per_atom": 10.0, "centre_eV": -4.87, "lower_mark_eV": -5.6, "upper_mark_eV": -3.2}, "C 2p": {"electrons_per_atom": 2.8, "centre_eV": -4.57, "lower_mark_eV": -9.3, "upper_mark_eV": -0.8}, "Cl 3p": {"electrons_per_atom": 5.7, "centre_eV": -1.04, "lower_mark_eV": -3.0, "upper_mark_eV": -0.5}}, "shares_within_0.3_eV_of_the_valence_band_top_percent": {"C 2p": 81, "N 2p": 9, "Cl 3p": 8, "Zn 3d": 1, "the rest": 1}, "shares_within_0.3_eV_of_the_conduction_band_bottom_percent": {"C 2p": 79, "N 2p": 16, "the rest": 3}, "shares_of_the_highest_filled_state_percent": {"C 2p": 85, "N 2p": 10, "Cl 3p": 4, "the rest": 1}, "shares_of_the_lowest_empty_state_percent": {"C 2p": 79, "N 2p": 16, "Cl 3p": 1, "the rest": 3}}, "structure": {"cell": {"a": 8.508, "b": 9.359, "c": 10.799, "alpha": 79.79, "beta": 72.51, "gamma": 73.14}, "sites": [["N", "2i", 0.0002, 0.0502, 0.2405], ["N", "2i", 0.094, 0.6723, 0.5684], ["H", "2i", 0.0302, 0.2211, 0.5709], ["H", "2i", 0.0966, 0.6647, 0.9979], ["H", "2i", 0.1307, 0.5907, 0.2682], ["H", "2i", 0.1776, 0.6281, 0.7905], ["H", "2i", 0.1901, 0.2134, 0.8784], ["H", "2i", 0.2417, 0.8614, 0.6515], ["H", "2i", 0.3324, 0.0114, 0.1474], ["H", "2i", 0.3758, 1.0231, 0.7218], ["H", "2i", 0.3442, 0.3671, 0.3308], ["H", "2i", 0.409, 0.6491, 0.9247], ["H", "2i", 0.3989, 0.4164, 0.8541], ["H", "2i", 0.4396, 0.7836, 0.2936], ["H", "2i", 0.5227, 0.8218, -0.001], ["H", "2i", 0.4986, 0.2281, 0.4958], ["Zn", "2i", 0.0917, 0.1967, 0.2994], ["C", "2i", 0.0385, 0.8484, 0.1121], ["C", "2i", 0.0691, 0.6832, 0.4511], ["C", "2i", 0.1054, 0.9468, 0.1565], ["C", "2i", 0.1503, 0.7409, 0.0277], ["C", "2i", 0.1382, 0.1397, 0.8438], ["C", "2i", 0.1646, 0.9434, 0.7193], ["C", "2i", 0.1583, 0.577, 0.3617], ["C", "2i", 0.216, 0.5531, 0.6037], ["C", "2i", 0.2397, 0.0361, 0.759], ["C", "2i", 0.2504, 0.5425, 0.7251], ["C", "2i", 0.2814, 0.9366, 0.1136], ["C", "2i", 0.2764, 0.4537, 0.3962], ["C", "2i", 0.3218, 0.732, 0.9886], ["C", "2i", 0.3094, 0.4391, 0.5186], ["C", "2i", 0.3736, 0.4239, 0.7602], ["C", "2i", 0.3869, 0.8311, 0.0313], ["C", "2i", 0.4323, 0.3169, 0.5591], ["C", "2i", 0.4647, 0.31, 0.6772], ["Cl", "2i", 0.1836, 0.3461, 0.1214], ["Cl", "2i", 0.2898, 0.0657, 0.4026]], "relaxed_in": "r²SCAN+rVV10", "starting_structure": "a measured one from the Crystallography Open Database"}, "ground_state": {"method": "r²SCAN+rVV10", "program": "our DFT code", "energy_above_hull_meV_per_atom": 175, "magnetic_order": "none"}, "notes_on_the_results": {"notes": ["The remaining notes are on the crystal's structure and ground state.", "Its volume ends 7% smaller than in the measured structure from which it began. The calculation leaves out thermal and zero-point expansion."]}, "run_times": {"this_property": ["Our DFT code, r²SCAN+rVV10 single point with density of states (74 atoms, 36 k-points, 294-point k-mesh for the density of states): 6.4 min on 16 vCPUs (Intel Xeon)."]}}